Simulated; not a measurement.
{"formula": "FeGeSbO6", "space_group": "P4_2nm", "property": "relaxed structure and formation energy", "method": {"name": "r²SCAN+U (U = 2.5 eV on Fe)", "program": "dft", "known_error": "On oxides and halides with a U in our tests, it missed measured formation enthalpies by 0.03 eV per atom and volumes by 1% on average. Its competing phases and elements may have used any of our builds. Put on one zero, their energies agreed within 0.13 meV per atom in nine of ten, but about one magnetic run in fifty ended in another state."}, "notes": ["A learned potential took the relaxation's first steps, and DFT finished it. No distortion of lower symmetry was looked for, except any that an order of spins or orbitals brings, so the crystal may be unstable against one.", "The values with spin–orbit coupling rest on a further run, with no atom moved and the spins started along c. All the others leave it out.", "The hull is built from a list of measured and predicted phases of these elements, in the same method. Most of those were relaxed by a learned potential and then loosely by DFT, which in a few left the potential's cell as it was.", "The energies of the metals with a U, and of O₂, F₂ and Cl₂, each have a shift that is fitted to measured formation enthalpies.", "A label such as O1 counts that element's sites, in the structure's order.", "Its gap is called direct or indirect in the zone of the magnetic cell, which is twice as large as the crystal's primitive cell and folds its bands.", "In our tests on oxides, the gap in r²SCAN with a U missed measured ones by 0.5 eV on average, and was about as often too wide as too narrow.", "r²SCAN+U can choose the wrong magnetic order, or give one to a crystal that really has none."], "structure": {"cell": {"a": 4.569, "c": 9.025}, "sites": [["Fe", "2a", 0, 0, 0], ["Ge", "2a", 0, 0, 0.3323], ["Sb", "2a", 0, 0, 0.6668], ["O", "4c", 0.1918, 0.1918, 0.1741], ["O", "4c", 0.1893, 0.1893, 0.4936], ["O", "4c", 0.2037, 0.2037, 0.8306]], "relaxed_in": "r²SCAN+U (U = 2.5 eV on Fe)", "before_relaxation": {"source": "a guess, made by putting other elements into another crystal's structure, and relaxing or resizing it with learned potentials", "space_group": "P4_2nm", "cell": {"a": 4.538, "c": 8.886}, "sites": [["Fe", "2a", 0, 0, 0], ["Ge", "2a", 0, 0, 0.3323], ["Sb", "2a", 0, 0, 0.6662], ["O", "4c", 0.1883, 0.1883, 0.1699], ["O", "4c", 0.1919, 0.1919, 0.4928], ["O", "4c", 0.2007, 0.2007, 0.8346]]}}, "values": {"formation_energy_eV_per_atom": -1.76, "energy_above_hull_meV_per_atom": 8, "band_gap_eV": 2.44, "gap_is_direct": true, "least_direct_gap_eV": 2.44, "density_g_per_cm3": 6.1, "volume_Å3_per_atom": 10.47, "magnetic_order": "antiferromagnetic", "kind_of_order_is_decided_in_this_method": true, "net_moment_μB_per_formula_unit": 0.0, "formation_energy_with_spin_orbit_eV_per_atom": -1.755, "band_gap_with_spin_orbit_eV": 2.44, "dimensions_of_bonding": 3, "is_polar": true, "nearest_neighbours_Å": {"Ge–O": 1.89, "Sb–O": 1.98, "Fe–O": 2.0}, "neighbours": {"Fe": "6 O (2 at 2.00, 2 at 2.01 and 2 at 2.02 Å) [FeO₆ octahedron, angles 77 to 101°]", "Ge": "6 O (2 at 1.89, 2 at 1.90 and 2 at 1.91 Å) [GeO₆ octahedron, angles 80 to 99°]", "Sb": "6 O (4 at 1.98 and 2 at 1.99 Å) [SbO₆ octahedron, angles 76 to 100°]", "O1": "1 Ge at 1.89 Å, 1 Sb at 1.99 Å and 1 Fe at 2.00 Å", "O2": "1 Ge at 1.90 Å, 1 Sb at 1.98 Å and 1 Fe at 2.01 Å", "O3": "1 Ge at 1.91 Å, 1 Sb at 1.98 Å and 1 Fe at 2.02 Å"}, "shortest_distances_of_other_pairs_Å": {"Fe–Ge": 3.0, "Fe–Sb": 3.01, "Ge–Sb": 3.02}, "lowest_mixture_of_other_formulas": [{"formula": "FeSbO4", "space_group": "I4_1md", "share_of_atoms": 0.667, "formation_energy_eV_per_atom": -1.694, "structure_is_from": "the Materials Project"}, {"formula": "GeO2", "space_group": "P4_2/mnm", "share_of_atoms": 0.333, "formation_energy_eV_per_atom": -1.917, "structure_is_from": "the Materials Project"}], "energy_above_that_mixture_meV_per_atom": 8}, "notes_on_the_results": {"notes": ["Through its 6 O, Fe shares edges with 1 Ge and 1 Sb, and corners with 4 Ge and 4 Sb. Through its 6 O, Ge shares edges with 1 Fe and 1 Sb, and corners with 4 Fe and 4 Sb. Through its 6 O, Sb shares edges with 1 Fe and 1 Ge, and corners with 4 Fe and 4 Ge.", "The formation energy is relative to Fe's fitted energy, diamond Ge, rhombohedral Sb and O₂'s fitted energy.", "Learned potentials relaxed some other structures of this formula and put them higher, and DFT didn't calculate them. The nearest is in space group P-31c, and is estimated to lie about 85 meV per atom higher.", "The relaxed crystal is itself among the listed phases, one built by analogy with a form of CrGeSbO₆.", "Occupations of the d shells' natural orbitals, out of 1 for each spin, with U = 2.5 eV on Fe: Fe, majority 1.00 × 3, 0.99 × 2 and minority 0.25, 0.24, 0.10 × 2, 0.04."]}, "run_times": {"relaxation_and_ground_state": ["The learned potential PET-OMat, first guess at the structure, which DFT may not use (18 atoms): 7 s on 4 vCPUs (Intel Xeon).", "r²SCAN+U single point, 9 runs: from 8 s (18 atoms, 75 k-points, light settings) to 27 s (18 atoms, 192 k-points, spin-polarised) on 4 vCPUs (AMD EPYC), summing to 2.9 min.", "r²SCAN+U single point, 5 runs (spin-polarised): from 10 s (36 atoms, 32 k-points, light settings) to 40 s (36 atoms, 96 k-points) on 16 vCPUs, summing to 2.0 min.", "r²SCAN+U relaxation, 2 runs (18 atoms, 75 k-points, spin-polarised): 13 s (6 steps) and 20 s (7 steps) on 16 vCPUs (AMD EPYC).", "r²SCAN+U search for the lowest filling of the orbitals (18 atoms, 18 k-points, spin-polarised, light settings): 2.9 min on 4 vCPUs (AMD EPYC).", "r²SCAN+U single point with band energies, 3 runs (36 atoms, spin-polarised): from 21 s (24 k-points, bands at 12 k-points) to 1.7 min (96 k-points, bands at 70 k-points) on 16 vCPUs (AMD EPYC), summing to 3.1 min.", "r²SCAN+U+SOC single point with band energies (36 atoms, 24 k-points, bands at 12 k-points): 5.3 min on 16 vCPUs (AMD EPYC).", "Together these used 3.3 vCPU-hours."]}}